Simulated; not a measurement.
{"formula": "Ba3CdTa2O9", "space_group": "P-3m1", "property": "point defect", "of": {"defect": "interstitial H"}, "method": {"name": "r²SCAN supercell at one k-point, searched from several starting structures in PBEsol, relaxed in VASP, given its energies by single points in our DFT code, corrected for its size, and set against HSE06's band edges", "program": "VASP 6.6.1 for the supercells' structures, with our DFT code for their energies, our DFT code for the band edges and the permittivity, and pydefect 0.10.1 for the correction", "known_error": "Hydrogen's levels were 0.07 eV from measured ones on average in eight semiconductors, though in wide gaps it came out deep where a shallow state is also seen; formation energies were 0.5 eV off for Schottky and Frenkel pairs, nearly all in halides, and a like calculation of neutral oxygen vacancies was 0.8 eV off. All those tests but the oxygen vacancies' had VASP's energies for the supercells, and not our DFT code's. The cells weren't relaxed again in our DFT code, which would usually change the energies only slightly."}, "notes": ["Charges from +1 to −1 were calculated, in a supercell of 90 atoms whose images lie 10.2 Å apart. There, at one mean-value k-point, away from Γ, VASP relaxed twelve defect structures with PBEsol, and then, with r²SCAN, the best at each charge that the defect held. A relaxation stops, often at its first step in the second functional, once it is predicted to gain under 4 meV more in the first or 8 meV in the second, and that gain is counted. One that runs out of steps may have up to 50 meV left. The size correction (after Kumagai and Oba) uses a static permittivity of 32 to 52 by axis.", "Only its likeliest places were calculated, so a lower one may have been missed. Only the nearest neighbours are listed, so longer bonds may be left out. In such a compound of Ta, HSE06's gap may be too wide as well as too narrow, and the levels' depths err with it. The edges' error also passes into the formation energies of charged states, and of those with a shallow or localised carrier.", "The remaining notes are on the crystal's structure and ground state.", "In a wide-gap oxide of Ti, V, Nb, Ta, Mo or W, the gap in r²SCAN is typically 0 to 15% below the measured edge of absorption, by our tests.", "With spin–orbit coupling a gap in r²SCAN is usually too narrow, so it needn't be nearer the real one than the gap without."], "caution": "Some of these results are doubtful; see the notes after them.", "structure": {"cell": {"a": 5.885, "c": 7.273}, "sites": [["Ba", "1a", 0, 0, 0], ["Ba", "2d", "1/3", "2/3", 0.3369], ["Cd", "1b", 0, 0, 0.5], ["Ta", "2d", "1/3", "2/3", 0.832], ["O", "3e", 0.5, 0, 0], ["O", "6i", 0.1767, 0.8233, 0.6864]], "relaxed_in": "r²SCAN", "starting_structure": "a calculated one from the Materials Project"}, "values": {"host_band_gap_eV": 5.09, "stable_charges": [1, -1], "transition_levels": [{"charges": "+1/-1", "above_valence_band_eV": 3.98, "below_conduction_band_eV": 1.12}], "formation_energy_with_fermi_level_at_valence_band_top_eV": {"+1": -1.81, "-1": 6.15}, "formation_energy_with_fermi_level_in_mid_gap_eV": 0.74, "growth_for_these_energies": {"favours_the_defect": "most", "chemical_potentials_from_elements_at_0_K_eV": {"H": -0.71}, "in_equilibrium_with": ["H₂ gas at 1000 K and 1 bar"]}}, "ground_state": {"method": "r²SCAN", "program": "our DFT code", "energy_above_hull_meV_per_atom": 0, "magnetic_order": "none"}, "notes_on_the_results": {"notes": ["Aligned by the mean electrostatic potential, HSE06's valence-band top lies 0.74 eV below r²SCAN's, and its conduction-band bottom 0.28 eV above r²SCAN's, whose gap is 4.07 eV with the supercell's settings. These values leave out spin–orbit coupling, which narrows the ground state's gap by 0.14 eV. Unless it is said below, a deep level stays put while those edges move, so its depth changes by that edge's shift.", "The formation energies and levels are from single points in our DFT code with r²SCAN, at the same k-point, on the structures that VASP relaxed: the perfect cell's and the defect's at charges of +1, 0 and −1, and also as the trapped electron distorts it. The elements' energies are our DFT code's too, as the chemical potentials are. The structures, the spins and the orbitals that decide which states count are VASP's. So are r²SCAN's own gap and band edges above.", "The level (+1/−1) takes more than one electron at once (negative U), and there the charge 0 lies 0.58 eV higher with its electron self-trapped (and its self-interaction taken out).", "At a charge of +1, it has 1 O at 1.00 Å. At a charge of −1, it has 1 Ta at 1.77 Å, 2 O at 2.08 Å and 2 Ba at 2.36 to 2.51 Å.", "These further numbers aren't settled. The distortion that traps the electron costs 0.90 eV, so that its light would peak at 3.66 eV.", "With the Fermi level at the valence-band top, the formation energy is 2.75 eV at a charge of 0. By these runs that charge is never stable.", "H₂ is taken as no richer than at 1000 K and 1 bar, and all else is at 0 K. Steam and hydrogen's other gaseous compounds are counted only as solids at 0 K, so in a crystal that hydrogen reduces easily the true formation energy is higher. With the Fermi level less than 1.81 eV above the valence-band top its energy is below zero, so it would form until it had pushed the Fermi level back."]}, "run_times": {"this_property": ["Our DFT code, r²SCAN single point (15 atoms, 4×4×4 k-mesh): 4 s on 4 vCPUs (AMD EPYC 9R45).", "Our DFT code, HSE06 single point with band energies (15 atoms, 36 k-points, bands at 3 k-points): 76 s on 16 vCPUs (Intel Xeon).", "Our DFT code, r²SCAN single point with band energies (15 atoms, 100 k-points, bands at 4 k-points): 16 s on 4 vCPUs (Intel Xeon).", "Our DFT code, r²SCAN DFPT Γ-point phonons, permittivity and Born charges with their ground state (15 atoms, 4×4×4 k-mesh, further k-points of its own for the field's response): 34 s on 16 vCPUs (AMD EPYC).", "pydefect, finite-size charge corrections, 16 runs: 1 to 3 s each on 4 vCPUs (AMD EPYC), summing to 38 s.", "Our DFT code, r²SCAN single point, 5 runs (1 k-point): from 57 s (90 atoms) to 3.3 min (91 atoms, spin-polarised) on 4 vCPUs (Intel Xeon), summing to 9.1 min.", "Our DFT code, r²SCAN single point with band energies (15 atoms, 100 k-points, bands at 16 k-points): 23 s on 4 vCPUs (Intel Xeon).", "Its runs, timed or not, include those on the perfect crystal, and any on an element, but not those behind its hull of competing phases."]}}